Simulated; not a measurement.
{"formula": "Sn3Sb4", "space_group": "P-43m", "property": "Bader charges", "method": {"name": "r²SCAN+rVV10, with Bader's analysis of the density", "program": "our DFT code", "known_error": "In our tests on over 100 crystals, our DFT code's and VASP's mean charges of an element differed by 0.01 e in the median, and by about 0.3 e at most, in perchlorates, where our DFT code's match a calculation with all the electrons."}, "notes": ["A Bader charge is not an oxidation state: in a salt it's usually smaller, and in an alloy it also counts how the atoms share the space.", "Our own script averages the atoms' charges, and gives any maximum of the density on a bond between two like atoms of a non-metal or metalloid to those atoms.", "The values leave out spin–orbit coupling.", "The remaining notes are on the crystal's structure and ground state.", "The ground state's two gaps alone don't show whether spin–orbit coupling has inverted the bands."], "caution": "The crystal's structure or ground state is in some doubt; see the notes after the results.", "structure": {"cell": {"a": 6.211}, "sites": [["Sn", "3c", 0, 0.5, 0.5], ["Sb", "4e", 0.2126, 0.2126, 0.2126]], "relaxed_in": "r²SCAN+rVV10", "starting_structure": "a calculated one from the Alexandria database"}, "values": {"mean_charges_e": {"Sn": 0.27, "Sb": -0.21}, "mean_basin_volumes_Å3": {"Sn": 31.0, "Sb": 36.7}}, "ground_state": {"method": "r²SCAN+rVV10", "program": "our DFT code", "energy_above_hull_meV_per_atom": 49, "magnetic_order": "none"}, "notes_on_the_results": {"notes": ["The remaining notes are on the crystal's structure and ground state.", "In r²SCAN+rVV10, a gap as narrow as this crystal's is often half the real one, or less."]}, "run_times": {"this_property": ["Our DFT code, r²SCAN+rVV10 single point with Bader charges (7 atoms, 256 k-points): 23 s on 4 vCPUs (Intel Xeon)."]}}